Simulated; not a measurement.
{"fragment": "CO", "formula": "CO", "covered_by": "Al(CH3)*, 7 in the cell, or 6.8 a nm²", "face": "IrAl(110)", "about": "Part of a network of reactions for the thermal atomic layer deposition of IrAl on itself. The slab was cut from the crystal at rev-vdW-DF2's lattice (a = 3.006 Å), and is 6.5 Å thick, with its lowest 50% of atoms held and Al and Ir outermost. In rev-vdW-DF2 it had the lowest surface energy, by only 1 to 3%, of 8 endings of 5 low-index faces that aren't polar, each in its smallest cell, at chemical potentials midway between those of the film's equilibria with its two neighbouring solids. In rev-vdW-DF2's tests of this slab with Cl, CO and an adatom, a finer k-mesh than the energies' moved an energy of adsorption by up to 0.04 eV (2.2%), a wider cell (where the site was the same) by 0.02 eV (1.0%), and more held layers by 0.08 eV (4.1%), where the percentages are of those energies' mean size.", "method": "Plane-wave PAW DFT in our DFT code. rev-vdW-DF2 made the structures and vibrations, from starts that learned potentials proposed, and r²SCAN+rVV10, optB88-vdW and RPBE are single points on those structures. optB88-vdW is close kin to rev-vdW-DF2, so their agreement shows little. RPBE has no dispersion, so it binds large fragments too weakly, to the slab and to each other. A star marks what is adsorbed. Energies are electronic, with no zero-point energy unless they say so. PET-MAD ran with D3 dispersion. The slab is Al32Ir32, with its lowest 32 atoms held, in a cell of 1.02 nm² by 25 Å, with a dipole correction. Its k-mesh is 2×2 shifted for structures and 3×3 for energies, which are extrapolated from a Gaussian smearing of 0.2 eV. Each energy had a search for lower electronic states. rev-vdW-DF2's also tested for a magnet, and the other methods have spin only where it found one. In a bond or a structure the slab's atoms are marked (s) and the layer's (l), and z is from the slab's highest atom under the layer alone. Atoms count as bonded within 1.22 times the sum of their covalent radii plus 0.1 Å, and hollows of different stacking aren't told apart. Wavenumbers are with the slab held still, so by the reduced mass the stretch of a bond to one of its atoms is too low, by up to about half where that atom is much the lighter. The layer is held still too, so the stretch of a heavy atom's bond to one of its light atoms can be several times too low. The layer's copies are spectators, and whatever the equation names is added to them. Every structure has that same count, which stay whole on the slab but are arranged anew, and its energy is taken against the layer alone, as its own search arranged it, which needn't be the lowest way. What is added can squeeze the spectators into the rest of a small cell, which can cost more than on a wide face at this coverage. Only a metal atom that is added, bare or in a complex, may bond to spectators, and not if one of its ligands is their like. Any other bond to one counts as another species, and so as another step. Whether such a layer would form, or last at a process's temperature, isn't tested here.", "the_layer_alone_in_rev-vdW-DF2": {"copies_by_their_bonds": {"Al to 2 Al and 2 Ir": 7}, "contacts_of_bonding_length_between_copies": {"Al–Al": 4}}, "known_errors": ["Against 9 binding energies of H, O and small molecules on Ru, Rh and Ir, derived from measurements, the mean absolute error was 0.33 eV (29% of the mean size) in rev-vdW-DF2, 0.49 (43%) in r²SCAN+rVV10, 0.33 (29%) in optB88-vdW and 0.29 (25%) in RPBE. In rev-vdW-DF2, all of them were too strong. RPBE's error is mostly that of NH₃ and two alkanes, which it binds too weakly or not at all. In rev-vdW-DF2, 7 differences between them of over 0.2 eV (0.61 on average) were 25% off, and 100% had the right sign. So rev-vdW-DF2 missed our pass mark (0.2 eV and 25%, with differences under 50% off and 85% right in sign). Trends between faces are barely tested. No measured case had a halogen, a precursor or a large ligand, or was on Mo or a compound.", "That check is of clean faces. Among spectators only two values were checked, water's binding among O on Ru and CO's barrier to burning among O on Rh (with 0.44 of a layer, against the measured 0.5), and the mean absolute error was 0.18 eV (20% of the mean size) in rev-vdW-DF2, 0.33 (37%) in r²SCAN+rVV10, 0.18 (21%) in optB88-vdW and 0.27 (30%) in RPBE. These are too few for a pass.", "A lower arrangement may exist. A fragment that is no step's reactant has seldom had such a start.", "Of 161 random states and tops on covered faces, a search twice as long from another seed found one lower by over 0.1 eV for 29 (18%), by 1.12 eV at most, and only a higher one for 25. It found one for 1 of the 2 that had none.", "In 14 random cases with no spin in the narrower cells, VASP's r²SCAN+rVV10 gave the saddles' heights over their two ends within 0.008 eV of this program's on average (1.0% of their mean size), and 0.04 eV at worst."], "search": "The learned potential PET-MAD relaxed 72 starts, and then 32 changes to the lowest. Some were set aside, as it bonded to a spectator (23 starts). Another learned potential relaxed the lowest again. DFT relaxed 4 of the proposed structures.", "reaction": "CO(g) → CO*", "its_energy_eV": {"covered": {"rev-vdW-DF2": -0.59, "r²SCAN+rVV10": -0.64, "optB88-vdW": -0.54, "RPBE": 0.05, "range": "0.69 eV, 152% of their mean size (0.10 eV without RPBE)", "signs": "differ, but only by RPBE's"}, "clean": {"rev-vdW-DF2": -2.19, "r²SCAN+rVV10": -2.42, "optB88-vdW": -2.11, "RPBE": -1.85}}, "rise_from_the_clean_face_eV": {"rev-vdW-DF2": 1.6, "r²SCAN+rVV10": 1.78, "optB88-vdW": 1.57, "RPBE": 1.9, "range": "0.33 eV, 19% of their mean size (0.21 eV without RPBE)", "signs": "agree"}, "in_rev-vdW-DF2": {"bonded": "C to 1 Ir", "bonded_on_the_clean_face": "C to 1 Ir", "bonds_to_the_slab_Å": {"C1–Ir(s)": [1.86]}, "own_bonds_Å": {"C1–O2": 1.17}, "bader_charge_e": -0.39, "bader_charges_e": {"C1": 0.75, "O2": -1.14}, "work_function_eV": {"the_layer_alone": 3.71, "with_it": 4.06}, "wavenumbers_cm-1": "85 152 392 435 492 1876", "to_the_nearest_spectators_Å": ["C1–Al(l) 2.70", "O2–H(l) 3.45", "O2–Al(l) 3.53"], "structure_Å": "C1 0.00 0.00 1.86; O2 -0.61 -0.07 2.86; Ir(s) 0.72 0.09 0.15; Al(l) 2.52 0.94 2.06; H(l) -3.81 -1.04 3.72; Al(l) -3.67 1.39 1.87"}, "run_times": ["a search for a fragment's layers with the learned potential PET-MAD (124 atoms): 3,212 s on 16 vCPUs (AMD EPYC).", "anneals by molecular dynamics, and relaxations with a learned potential, and not DFT (99 atoms): 97 s on one shared H100.", "relaxations with a learned potential, and not DFT, 2 runs (99 to 101 atoms): 1 s each on one shared H100.", "rev-vdW-DF2 relaxation of a slab in our DFT code, 9 runs (99 to 101 atoms): 76 to 203 s each on 16 vCPUs (AMD EPYC, Intel Xeon).", "rev-vdW-DF2 single point on a slab in our DFT code, with a search for lower electronic states, 3 runs (99 to 101 atoms): 41 to 271 s each on 16 vCPUs (AMD EPYC).", "a search for a fragment's poses with the learned potential PET-MAD (66 atoms): 96 s on 16 vCPUs (AMD EPYC).", "a search for a fragment's poses among spectators with the learned potential PET-MAD (101 atoms): 483 s on 16 vCPUs (AMD EPYC).", "r²SCAN+rVV10 single point on a slab in our DFT code, with a search for lower electronic states, 2 runs (99 to 101 atoms): 173 to 341 s each on 16 vCPUs (AMD EPYC, Intel Xeon).", "optB88-vdW single point on a slab in our DFT code, with a search for lower electronic states, 2 runs (99 to 101 atoms): 54 to 57 s each on 16 vCPUs (AMD EPYC, Intel Xeon).", "RPBE single point on a slab in our DFT code, with a search for lower electronic states, 2 runs (99 to 101 atoms): 41 to 62 s each on 16 vCPUs (AMD EPYC, Intel Xeon).", "rev-vdW-DF2 force constants of an adsorbate by finite differences in our DFT code (101 atoms): 298 s on 16 vCPUs (Intel Xeon)."]}